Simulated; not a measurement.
{"formula": "YMg9Zn2", "space_group": "I4_1/amd", "property": "optical response and colour of a metal", "method": {"name": "r²SCAN", "program": "dft", "known_error": "In our tests on 21 metals, its reflectance near 633 nm missed the measured one by 4 percentage points in the median, but by 19 to 28 in copper, TiN and AuAl₂, and in an earlier test by 38 in VN."}, "notes": ["The spectrum is that of independent particles, without local fields or spin–orbit coupling. The free electrons' damping isn't calculated, but taken as 0.1 eV. The transitions between bands are smeared by 0.1 eV, and their lifetimes, which would smooth peaks and dips, are left out.", "A reflectance is a flat surface's at normal incidence, and the colour is that of its mirror reflection in daylight. They and ε are means over polarisations. The film is free-standing and has that mean ε, and the sunlight is AM1.5G. The sphere is far smaller than the wavelength, and a value for a range is a mean over photon energy. The dip is the lowest clear local minimum from 390 to 750 nm, and its place is only rough.", "The lowest plasmon is taken as the first energy at which ε₁ rises through zero with an ε₂ under 2, or under 5 if that zero is sharp. The strongest peak of energy loss can lie far higher. Over 8 eV ε₁ often grazes zero, so the plasmon can be many eV wide, and another zero could have counted. Its energy hasn't been tested against measurement."], "structure": {"origin_choice": 2, "cell": {"a": 11.827, "c": 7.472}, "sites": [["Y", "4a", 0, 0.75, 0.125], ["Mg", "4b", 0, 0.25, 0.375], ["Mg", "32i", 0.1219, 0.0525, 0.1822], ["Zn", "8d", 0, 0, 0.5]], "relaxed_in": "r²SCAN", "starting_structure": "a calculated one from the Alexandria database"}, "values": {"unscreened_plasma_energy_of_free_electrons_eV": 3.36, "least_unscreened_plasma_energy_over_polarisations_eV": 3.26, "polarisation_of_plasmon_and_onset": "none, as they are those of the mean ε", "lowest_plasmon_eV": 11.19, "interband_onset_eV": null, "reflectance_percent": {"450 nm": 75, "550 nm": 74, "633 nm": 74, "650 nm": 75}, "permittivity_at_633_nm": {"ε1": -19, "ε2": 22}, "dip_in_reflectance": {"wavelength_nm": 600, "reflectance_percent": 74}, "interband_ε2": {"0.5 eV": 111, "0.75 eV": 88, "1 eV": 79, "1.25 eV": 59, "1.5 eV": 37, "2 eV": 21, "3 eV": 8.7, "5 eV": 1.6}, "plasmonic_quality_−ε1/ε2_at_633_nm": 0.87, "colour_CIELAB": {"L*": 89, "a*": 0, "b*": -1, "C*": 1}, "sunlight_absorbed_by_an_opaque_piece_percent": 24, "daylight_through_a_10_nm_film_percent": 18, "width_of_hyperbolic_range_eV": 0.0, "absorption_of_a_small_sphere_in_water_um2_per_um3": {"400 to 700 nm": 11, "700 to 1350 nm": 2.5}, "mean_interband_ε2_from_800_to_2500_nm": 72}, "ground_state": {"method": "r²SCAN", "program": "dft", "energy_above_hull_meV_per_atom": 59, "magnetic_order": "none"}, "notes_on_the_results": {"notes": ["The free electrons' plasma energy is 3.36 eV (3.3 across c and 3.6 along c). With the transitions between bands, the lowest plasmon lies at 11.19 eV, where the mean ε₁ rises through zero and ε₂, with the free electrons' part, is 0.16.", "The mean ε₂ of the transitions between bands is already over 1 at 0.3 eV, the lowest energy that is looked at, so no onset is given. A clear window, in which it stays under 1 just above the plasmon, is looked for only where the plasmon lies under 5 eV.", "At 633 nm, depending on the polarisation, it reflects 75% across c and 72% along c, a contrast of 3 points.", "The absorption of a small sphere of it in water has no strong, clear peak between 0.5 and 5 eV, but rises to 183 μm² per μm³ by 5 eV. The sphere's plasmon needs ε₁ near −3.5 and a small ε₂.", "From 0.69 eV to 0.87 eV, ε₁ is negative for one polarisation and positive for another. But to count as hyperbolic it has to be larger in size than ε₂ in both, and no such range is 0.05 eV wide. Within that stretch it comes nearest at 0.80 eV, where ε is −10 + 92i across c and 2.5 + 83i along c."]}, "run_times": {"this_property": ["r²SCAN single point with independent-particle optics (24 atoms, 160 k-points, 80-point k-mesh for the optics, 285 bands, k·p interpolation between the k-points): 2.0 min on 16 vCPUs (Intel Xeon)."]}}